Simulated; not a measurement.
{"step": "O2* → 2 O*", "face": "δ-Ni₂Si(100)", "about": "Part of a network of reactions for the thermal atomic layer deposition of Ni2Si on itself. The slab was cut from the crystal at rev-vdW-DF2's lattice (a = 5.016, b = 3.715, c = 7.040 Å), and is 6.9 Å thick, with its lowest 44% of atoms held and Ni outermost. In rev-vdW-DF2 it had the lowest surface energy, by only 1 to 3%, of 57 endings of 9 low-index faces that aren't polar, each in its smallest cell, at chemical potentials midway between those of the film's equilibria with its two neighbouring solids. In rev-vdW-DF2's tests of this slab with Cl, CO and an adatom, a finer k-mesh than the energies' moved an energy of adsorption by up to 0.007 eV (0.5%), a wider cell (where the site was the same) by 0.009 eV (0.7%), and more held layers by 0.07 eV (5.0%), where the percentages are of those energies' mean size. The film is taken to be this form of the crystal, though it may grow in another, or be amorphous.", "method": "Plane-wave PAW DFT in our DFT code. rev-vdW-DF2 made the structures and vibrations, from starts that learned potentials proposed, and r²SCAN+rVV10, optB88-vdW and RPBE are single points on those structures. optB88-vdW is close kin to rev-vdW-DF2, so their agreement shows little, and RPBE has no dispersion, so it binds large fragments too weakly. A star marks what is adsorbed. Each fragment is alone in its cell on a clean face, where a film that grows is crowded and rough. Energies are electronic, with no zero-point energy unless they say so. The slab is Ni48Si24, with its lowest 32 atoms held, in a cell of 1.05 nm² by 22.5 Å, with a dipole correction. Its k-mesh is 2×2 shifted for structures and 3×3 for energies, which are extrapolated from a Gaussian smearing of 0.2 eV. Each energy had a search for lower electronic states. rev-vdW-DF2's also tested for a magnet, and the other methods have spin only where it found one. Wavenumbers are with the slab held still, so by the reduced mass the stretch of a bond to one of its atoms is too low, by up to about half where that atom is much the lighter. Reactants and products are each at their lowest found, and apart, from runs that aren't among those timed here. For a metal complex that any cycle doses, a whole silane, H2, O2, O3 and N2O, that is only among the forms in which it lands from the gas. Free molecules and solids were relaxed in rev-vdW-DF2 too, in cells and meshes of their own, and each method has one cutoff for them and the slab. Atoms count as bonded within 1.22 times the sum of their covalent radii plus 0.1 Å, and hollows of different stacking aren't told apart.", "search": "The learned potential PET-MAD began 18 scans and 40 guesses with the bonds half made, and refined the lowest, which it also tried at 24 other places. Another learned potential climbed from 32 copies of the lowest tops. DFT tried 2 of the lowest paths, and a lower one may exist. Moves between sites and conformers are taken to be faster than the step. One calculator jumped between all these structures, which is the likely cause of any warning on its trajectory's energy.", "known_errors": ["Against 15 barriers of small molecules on Ru, Rh, Ir and NiAl, derived from measurements (three are those of functionals that match molecular beams, one of them RPBE), the mean absolute error was 0.41 eV (46% of the mean size) in rev-vdW-DF2, 0.50 (55%) in r²SCAN+rVV10, 0.35 (39%) in optB88-vdW and 0.16 (18%) in RPBE. On average rev-vdW-DF2 put the 7 from the gas 0.56 eV (77%) too low, the 5 splittings on the surface 0.29 eV (31%) too low and the 3 recombinations 0.28 eV (22%) too high. In rev-vdW-DF2, 29 differences between them of over 0.2 eV (0.87 on average) were 58% off, and 86% had the right sign. So rev-vdW-DF2 missed our pass mark (0.2 eV and 25%, with differences under 50% off and 85% right in sign). RPBE met it. Trends between faces are barely tested. No measured case had a halogen, a precursor or a large ligand, or was on Mo or a silicide.", "A random 162 steps were searched again on PET-MAD alone, about three times as hard and from another seed. In rev-vdW-DF2 its top was over 0.1 eV lower (about 14% of a typical barrier) in 24, and that much higher in 11. Only 10 of the lower ones were converged saddles that lead to the products, and those were at most 0.5 eV lower.", "As a test of the program alone, VASP made r²SCAN+rVV10 single points on the same structures for 1099 steps of smaller fragments without spin. Its barriers differed from our DFT code's by a mean 0.004 eV (0.6% of their mean size), and by at most 0.03."], "outcome": "The top is a saddle that was converged on DFT's forces, with a negative curvature along its mode. DFT relaxations from its two sides gave the structures before and after it. Those could stop at 0.05 eV/Å, so either may be a shelf and no true minimum.", "top_above_the_reactants_eV": {"rev-vdW-DF2": 0.11, "r²SCAN+rVV10": 0.17, "optB88-vdW": 0.09, "RPBE": 0.11, "range": "0.08 eV, 67% of their mean size (0.08 eV without RPBE)"}, "top_above_the_free_molecule_eV": {"rev-vdW-DF2": -1.68, "r²SCAN+rVV10": -1.59, "optB88-vdW": -1.76, "RPBE": -1.04, "range": "0.72 eV, 47% of their mean size (0.17 eV without RPBE)", "signs": "agree"}, "reaction_energy_eV": {"rev-vdW-DF2": -3.6, "r²SCAN+rVV10": -3.91, "optB88-vdW": -3.63, "RPBE": -3.47, "range": "0.44 eV, 12% of their mean size (0.31 eV without RPBE)", "signs": "agree"}, "rates": {"about": "By transition-state theory, at kT/h over the highest in free energy of the top and the two sides, with no tunnelling, diffusion or count of equivalent paths. Where two fragments meet, a constant is per site, and is to be multiplied by both coverages. The adsorbate's atoms vibrate harmonically on a rigid slab, with imaginary modes and those under 50 cm⁻¹ raised to that, which understates the entropy of what is loosely bound.", "°C": [200, 300, 400], "forward": {"rev-vdW-DF2_zero_point_change_to_the_top_eV": -0.03, "rev-vdW-DF2_prefactor_over_the_top_at_300_°C_per_s": "9.5e+12", "log10_rate_constant_per_s": {"rev-vdW-DF2": [12.1, 12.3, 12.4], "r²SCAN+rVV10": [11.4, 11.7, 12.0], "optB88-vdW": [12.3, 12.5, 12.6], "RPBE": [12.1, 12.3, 12.4], "range": [0.9, 0.8, 0.6], "range_without_RPBE": [0.9, 0.8, 0.6]}}, "backward": {"rev-vdW-DF2_zero_point_change_to_the_top_eV": -0.06, "rev-vdW-DF2_prefactor_over_the_top_at_300_°C_per_s": "2.9e+13", "log10_rate_constant_per_s": {"rev-vdW-DF2": [-25.5, -18.6, -13.8], "r²SCAN+rVV10": [-29.4, -21.9, -16.6], "optB88-vdW": [-25.6, -18.8, -13.9], "RPBE": [-24.1, -17.5, -12.9], "range": [5.3, 4.4, 3.7], "range_without_RPBE": [3.9, 3.3, 2.8]}}, "from_the_gas": {"about": "Of an ideal gas that is trapped at every collision, and then either leaves or takes this step, on 15 sites a nm².", "collisions_per_site_and_s_at_10_Pa": [14000.0, 13000.0, 12000.0], "log10_chance_per_collision": {"rev-vdW-DF2": [0.0, 0.0, 0.0], "r²SCAN+rVV10": [0.0, 0.0, 0.0], "optB88-vdW": [0.0, 0.0, 0.0], "RPBE": [0.0, 0.0, 0.0], "range": [0.0, 0.0, 0.0], "range_without_RPBE": [0.0, 0.0, 0.0]}}}, "in_rev-vdW-DF2": {"apart": {"O2*": "O to 1 Ni; O to 1 Si", "O*": "O to 1 Ni and 1 Si"}, "along_the_path": {"before": {"eV_against_the_top_on_the_structures_mesh": -0.11, "parting_O1–O2_Å": 1.5, "bonded": "O to 1 Ni; O to 1 Si"}, "top": {"eV_against_the_top_on_the_structures_mesh": 0.0, "parting_O1–O2_Å": 1.75, "bonded": "O to 1 Ni; O to 1 Si"}, "after": {"eV_against_the_top_on_the_structures_mesh": -2.71, "parting_O1–O2_Å": 2.65, "bonded": "O to 1 Ni and 1 Si (×2)"}}, "at_the_top": {"bonds_to_the_slab_Å": {"O1–Ni(s)": [1.73], "O2–Si(s)": [1.64]}, "bader_charge_e": -1.46, "bader_charges_e": {"O1": -0.5, "O2": -0.96}, "work_function_eV": {"clean": 4.95, "with_it": 5.57}, "d_band_centre_of_the_bonded_atoms_when_clean_eV": -1.33, "largest_move_of_a_slab_atom_Å": 0.16, "wavenumbers_cm-1": "392i 89 116 187 546 685", "structure_Å": "O1 0.00 0.00 1.51; O2 -1.15 -1.22 1.02; Ni(s) 0.71 0.75 0.12; Si(s) -0.90 -0.96 -0.58"}}, "doubts": ["Some of these results are doubtful; see the notes after them."], "notes_on_the_results": {"doubts": ["On PET-MAD the molecule broke as it landed in 9 of 40 tries, so it probably also has a faster way to split than this one."]}, "run_times": ["a search for a fragment's poses with the learned potential PET-MAD (74 atoms): 248 s on 16 vCPUs (AMD EPYC).", "a search for a step's saddles with the learned potential PET-MAD (74 atoms): 661 s on 16 vCPUs (AMD EPYC).", "rev-vdW-DF2 search for a saddle and its ends in our DFT code, with the learned potential PET-MAD choosing the steps, 2 runs (74 atoms): 517 to 711 s each on 16 vCPUs (AMD EPYC).", "rev-vdW-DF2 relaxation of a slab in our DFT code (72 atoms): 23 s on 16 vCPUs (AMD EPYC).", "rev-vdW-DF2 single point on a slab in our DFT code, with a search for lower electronic states, 3 runs (72 to 74 atoms): 21 to 246 s each on 16 vCPUs (AMD EPYC).", "r²SCAN+rVV10 single point on a slab in our DFT code, with a search for lower electronic states, 2 runs (72 to 74 atoms): 89 to 110 s each on 16 vCPUs (AMD EPYC).", "optB88-vdW single point on a slab in our DFT code, with a search for lower electronic states, 2 runs (72 to 74 atoms): 32 to 37 s each on 16 vCPUs (AMD EPYC).", "RPBE single point on a slab in our DFT code, with a search for lower electronic states, 2 runs (72 to 74 atoms): 26 to 75 s each on 16 vCPUs (AMD EPYC, Intel Xeon).", "searches for saddles and their ends with a learned potential, and not DFT (74 atoms): 14 s on one shared H100.", "rev-vdW-DF2 force constants of an adsorbate by finite differences in our DFT code (74 atoms): 138 s on 16 vCPUs (AMD EPYC)."]}